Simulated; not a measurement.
{"formula": "SrMo3(BO3)4", "space_group": "P1", "property": "phonon spectrum", "method": {"name": "harmonic phonons by finite displacements in r²SCAN+U", "program": "The DFT code for the forces and phonopy 4.13 for the dynamical matrices, with our own scripts for the force constants, their interpolation and the sums", "known_error": "In our tests of r²SCAN on magnetic insulators, mostly with a U, the highest optical frequency at Γ, without any longitudinal shift, was typically 1% from the measured one and at worst 35% (17 crystals), and the entropy, which lacks the spins' part, up to 22% too low (4). Those tests had phonopy's usual interpolation, and not this one, which hasn't been tested against measurement. It's least sure for the softest sound waves, which it can make too stiff or too soft, and so for the displacements, above all in layers, chains or molecules."}, "notes": ["The force constants are from frozen waves at 8 distinct wavevectors, on a superlattice that is at least 12 Å across.", "The LO–TO splitting is from Born charges and ε∞ found by perturbation theory with PBEsol+U, on the crystal as relaxed in PBEsol+U, with a U of 4.38 eV on Mo, so the longitudinal modes and the highest frequency are less sure than the rest.", "The optical frequencies at Γ are without the shift of the longitudinal modes.", "The sums over the modes are given whether or not the crystal survives to each temperature, and leave out anharmonicity, thermal expansion and the spins' part.", "An instability between the calculated wavevectors could be missed, as could a weak one to a uniform strain.", "The Debye temperature is that of a Debye spectrum with the same mean frequency, and can lie far from the usual one, which rests on the sound waves.", "Wavevectors q are in the reciprocal axes of the conventional cell.", "The remaining notes are on the crystal's structure and ground state.", "The gap in r²SCAN+U may be too narrow, but a U on Mo or W can also open a gap in a crystal that is really a metal.", "r²SCAN+U can choose the wrong magnetic order, or give one to a crystal that really has none.", "With a U, an order of the d orbitals can distort a crystal far more than it really does."], "caution": "Some of these results are doubtful; see the notes after them.", "structure": {"cell": {"a": 6.252, "b": 6.254, "c": 6.315, "alpha": 103.46, "beta": 102.97, "gamma": 103.09}, "sites": [["Sr", "1a", 0, 0, 0], ["Mo", "1a", 0.0044, 0.5495, 0.4474], ["Mo", "1a", 0.4509, 0.9985, 0.5551], ["Mo", "1a", 0.5583, 0.4411, 0.9992], ["B", "1a", 0.0598, 0.5001, 0.9404], ["B", "1a", 0.4995, 0.9401, 0.062], ["B", "1a", 0.5048, 0.4975, 0.4998], ["B", "1a", 0.9463, 0.0553, 0.5019], ["O", "1a", 0.0345, 0.6207, 0.7919], ["O", "1a", 0.0883, 0.9134, 0.5036], ["O", "1a", 0.2276, 0.3925, 0.9805], ["O", "1a", 0.3655, 0.6368, 0.5005], ["O", "1a", 0.3772, 0.965, 0.2103], ["O", "1a", 0.5114, 0.0912, 0.9268], ["O", "1a", 0.512, 0.364, 0.646], ["O", "1a", 0.6079, 0.7726, 0.0223], ["O", "1a", 0.6389, 0.4894, 0.3533], ["O", "1a", 0.8002, 0.039, 0.6316], ["O", "1a", 0.9076, 0.4884, 0.0762], ["O", "1a", 0.9646, 0.1997, 0.3716]], "relaxed_in": "r²SCAN+U (U = 2.7 eV on Mo)", "starting_structure": "a calculated one from the Alexandria database"}, "values": {"has_imaginary_modes": false, "highest_frequency_cm-1": 1445, "optical_frequencies_at_gamma_cm-1": [72, 91, 101, 133, 141, 147, 160, 164, 174, 185, 196, 206, 218, 223, 224, 236, 245, 257, 270, 277, 292, 295, 325, 348, 381, 390, 395, 406, 419, 432, 435, 440, 459, 565, 587, 611, 637, 641, 658, 673, 674, 684, 714, 734, 739, 956, 976, 988, 1001, 1102, 1112, 1195, 1202, 1261, 1338, 1350, 1371], "highest_longitudinal_frequency_at_gamma_cm-1": 1442, "frequencies_at_zone_boundary_cm-1": {"q = (1/2, 0, 0)": [57, 78, 86, 95, 100, 125, 139, 143, 155, 165, 178, 184, 190, 202, 208, 213, 228, 235, 244, 247, 264, 267, 298, 306, 308, 321, 344, 388, 400, 404, 410, 420, 430, 438, 463, 470, 575, 588, 610, 634, 642, 665, 671, 677, 703, 709, 742, 744, 957, 971, 985, 993, 1111, 1166, 1190, 1236, 1285, 1348, 1356, 1399], "q = (0, 1/2, 0)": [57, 78, 85, 88, 100, 125, 141, 144, 156, 164, 179, 184, 193, 200, 211, 221, 224, 235, 244, 247, 260, 267, 299, 302, 308, 322, 345, 391, 398, 404, 410, 420, 430, 437, 461, 469, 573, 587, 610, 635, 642, 665, 673, 677, 702, 709, 741, 744, 960, 967, 985, 993, 1103, 1168, 1192, 1236, 1282, 1351, 1354, 1396], "q = (1/2, 1/2, 0)": [57, 82, 104, 119, 124, 130, 139, 149, 170, 171, 186, 189, 198, 210, 216, 224, 231, 232, 242, 257, 261, 285, 297, 316, 318, 324, 325, 388, 403, 406, 413, 415, 426, 456, 458, 486, 579, 591, 614, 628, 642, 662, 670, 677, 681, 723, 734, 747, 950, 964, 983, 992, 1102, 1191, 1206, 1236, 1316, 1334, 1356, 1428], "q = (0, 0, 1/2)": [65, 77, 85, 93, 110, 122, 142, 145, 155, 159, 173, 183, 188, 193, 211, 218, 227, 232, 239, 252, 257, 264, 284, 288, 310, 313, 361, 391, 398, 405, 411, 418, 431, 441, 451, 458, 570, 599, 600, 639, 640, 658, 670, 677, 701, 709, 737, 746, 956, 979, 982, 997, 1108, 1119, 1202, 1235, 1252, 1345, 1375, 1412], "q = (0, 1/2, 1/2)": [67, 80, 108, 116, 124, 126, 144, 150, 169, 177, 186, 190, 197, 208, 216, 220, 226, 233, 240, 260, 273, 280, 282, 301, 309, 317, 340, 393, 402, 409, 416, 422, 430, 436, 455, 472, 580, 593, 605, 628, 643, 660, 666, 675, 684, 714, 740, 744, 959, 968, 979, 993, 1108, 1150, 1222, 1241, 1278, 1335, 1370, 1445], "q = (1/2, 0, 1/2)": [68, 80, 105, 117, 121, 126, 144, 147, 167, 177, 190, 191, 195, 211, 214, 217, 226, 235, 240, 265, 270, 277, 283, 300, 312, 317, 337, 392, 404, 410, 416, 423, 428, 437, 456, 479, 580, 594, 605, 628, 644, 660, 665, 675, 684, 715, 739, 745, 955, 970, 979, 993, 1117, 1148, 1223, 1236, 1281, 1333, 1371, 1438], "q = (1/2, 1/2, 1/2)": [99, 99, 111, 113, 119, 128, 141, 163, 173, 181, 192, 196, 208, 214, 217, 238, 242, 248, 257, 259, 265, 279, 292, 300, 310, 325, 339, 401, 403, 405, 411, 421, 422, 464, 467, 486, 585, 595, 608, 629, 630, 661, 664, 666, 685, 705, 739, 748, 948, 965, 979, 990, 1106, 1170, 1231, 1278, 1289, 1348, 1389, 1391]}, "dispersion_cm-1": {"(ζ, 0, 0)": {"ζ = 0": [0, 0, 0, 74, 93, 101, 134, 141, 147, 160, 164, 174, 189, 197, 208, 221, 223, 225, 237, 249, 261, 270, 283, 294, 296, 325, 349, 381, 391, 399, 418, 419, 434, 439, 458, 493, 565, 587, 611, 637, 641, 658, 674, 678, 701, 714, 739, 744, 957, 976, 988, 1001, 1111, 1134, 1195, 1223, 1278, 1341, 1354, 1394], "ζ = 1/4*": [35, 44, 82, 97, 102, 115, 127, 144, 156, 163, 172, 178, 187, 192, 207, 216, 223, 237, 240, 253, 260, 269, 289, 296, 299, 328, 342, 385, 394, 402, 415, 421, 432, 440, 460, 483, 570, 588, 610, 634, 643, 662, 672, 677, 702, 711, 740, 744, 958, 973, 985, 997, 1111, 1151, 1192, 1230, 1282, 1344, 1356, 1396], "ζ = 1/2": [57, 78, 86, 95, 100, 125, 139, 143, 155, 165, 178, 184, 190, 202, 208, 213, 228, 235, 244, 247, 264, 267, 298, 306, 308, 321, 344, 388, 400, 404, 410, 420, 430, 438, 463, 470, 575, 588, 610, 634, 642, 665, 671, 677, 703, 709, 742, 744, 957, 971, 985, 993, 1111, 1166, 1190, 1236, 1285, 1348, 1356, 1399]}, "(0, ζ, 0)": {"ζ = 0": [0, 0, 0, 74, 92, 102, 135, 141, 147, 160, 165, 175, 189, 197, 206, 219, 223, 226, 239, 247, 262, 270, 282, 295, 295, 325, 349, 381, 392, 399, 417, 419, 435, 438, 459, 493, 565, 587, 611, 637, 642, 658, 674, 677, 701, 714, 739, 744, 957, 976, 988, 1001, 1103, 1140, 1196, 1224, 1277, 1343, 1353, 1393], "ζ = 1/4*": [35, 44, 81, 96, 103, 115, 125, 145, 155, 161, 171, 183, 188, 197, 205, 218, 222, 235, 241, 252, 260, 268, 287, 296, 299, 329, 342, 386, 393, 401, 415, 420, 432, 440, 459, 482, 569, 587, 610, 635, 643, 662, 674, 677, 701, 711, 740, 745, 958, 972, 986, 997, 1103, 1155, 1194, 1230, 1280, 1346, 1354, 1394], "ζ = 1/2": [57, 78, 85, 88, 100, 125, 141, 144, 156, 164, 179, 184, 193, 200, 211, 221, 224, 235, 244, 247, 260, 267, 299, 302, 308, 322, 345, 391, 398, 404, 410, 420, 430, 437, 461, 469, 573, 587, 610, 635, 642, 665, 673, 677, 702, 709, 741, 744, 960, 967, 985, 993, 1103, 1168, 1192, 1236, 1282, 1351, 1354, 1396]}, "(0, 0, ζ)": {"ζ = 0": [0, 0, 0, 78, 92, 101, 134, 141, 147, 161, 165, 174, 187, 197, 207, 222, 223, 226, 237, 247, 257, 270, 278, 292, 297, 327, 348, 381, 390, 405, 407, 432, 432, 435, 459, 472, 565, 587, 611, 637, 641, 658, 674, 681, 696, 714, 738, 744, 959, 976, 988, 1001, 1103, 1117, 1202, 1218, 1261, 1339, 1370, 1403], "ζ = 1/4*": [36, 43, 89, 99, 105, 112, 127, 138, 156, 163, 169, 177, 180, 190, 216, 220, 224, 226, 244, 248, 256, 268, 280, 291, 300, 321, 354, 388, 394, 404, 408, 425, 431, 442, 453, 467, 567, 591, 607, 637, 642, 659, 672, 678, 698, 712, 738, 745, 957, 977, 985, 999, 1106, 1118, 1202, 1226, 1257, 1342, 1374, 1407], "ζ = 1/2": [65, 77, 85, 93, 110, 122, 142, 145, 155, 159, 173, 183, 188, 193, 211, 218, 227, 232, 239, 252, 257, 264, 284, 288, 310, 313, 361, 391, 398, 405, 411, 418, 431, 441, 451, 458, 570, 599, 600, 639, 640, 658, 670, 677, 701, 709, 737, 746, 956, 979, 982, 997, 1108, 1119, 1202, 1235, 1252, 1345, 1375, 1412]}}, "density_of_states": {"bin_width_cm-1": 100, "percent_of_modes": [5, 18, 18, 8, 12, 3, 12, 5, 0, 7, 0, 4, 5, 4, 1]}, "mean_frequency_cm-1": 521, "mean_frequency_by_element_cm-1": {"Sr": 136, "Mo": 231, "B": 888, "O": 503}, "debye_temperature_of_the_mean_frequency_K": 1000, "widest_gap_cm-1": 182, "branch_groups": [{"branches": 27, "range_cm-1": [0, 361], "kinetic_energy_percent": {"O": 56, "Mo": 28, "Sr": 11}}, {"branches": 9, "range_cm-1": [381, 511], "kinetic_energy_percent": {"O": 74, "B": 13, "Mo": 13}}, {"branches": 3, "range_cm-1": [565, 614], "kinetic_energy_percent": {"O": 85, "B": 13}}, {"branches": 2, "range_cm-1": [625, 647], "kinetic_energy_percent": {"O": 87, "B": 11}}, {"branches": 5, "range_cm-1": [657, 723], "kinetic_energy_percent": {"O": 64, "B": 35}}, {"branches": 2, "range_cm-1": [734, 766], "kinetic_energy_percent": {"B": 65, "O": 34}}, {"branches": 4, "range_cm-1": [948, 1001], "kinetic_energy_percent": {"O": 95}}, {"branches": 5, "range_cm-1": [1102, 1316], "kinetic_energy_percent": {"B": 71, "O": 29}}, {"branches": 3, "range_cm-1": [1332, 1445], "kinetic_energy_percent": {"B": 71, "O": 29}}], "zero_point_energy_meV_per_atom": 96.9, "vibrational_free_energy_meV_per_atom": {"50 K": 97, "100 K": 96, "200 K": 89, "298 K": 75, "600 K": 5, "1000 K": -140}, "vibrational_entropy_J_per_K_mol_atoms": {"50 K": 0.9, "100 K": 3.7, "200 K": 10.0, "298 K": 15.6, "600 K": 28.7, "1000 K": 40.1}, "isochoric_heat_capacity_J_per_K_mol_atoms": {"50 K": 2.1, "100 K": 6.3, "200 K": 12.2, "298 K": 15.8, "600 K": 21.2, "1000 K": 23.3}, "isochoric_specific_heat_at_298_K_J_per_g_K": 0.519, "mean_on_site_force_constant_N_per_m": {"Sr": 121, "Mo": 399, "B": 602, "O": 336}, "rms_displacement_along_one_axis_at_298_K_Å": {"Sr": 0.087, "Mo": 0.061, "B": 0.074, "O": 0.09}, "rms_displacement_along_one_axis_at_0_K_Å": {"Sr": 0.041, "Mo": 0.032, "B": 0.052, "O": 0.057}, "rms_displacement_by_axis_at_298_K_Å": {"Sr": {"a": 0.087, "b": 0.086, "c": 0.089}, "Mo": {"a": 0.06, "b": 0.06, "c": 0.06}, "B": {"a": 0.071, "b": 0.072, "c": 0.071}, "O": {"a": 0.086, "b": 0.086, "c": 0.088}}}, "ground_state": {"method": "r²SCAN+U", "program": "dft", "energy_above_hull_meV_per_atom": 53, "magnetic_order": "antiferromagnetic"}, "notes_on_the_results": {"notes": ["For the interpolation, each force constant, apart from the dipoles' part, which is summed by Ewald's method, is shared among its pair's periodic images, with weights that fall as the seventh power of their distance, and the shares are then adjusted to meet Born and Huang's conditions of rotational invariance and zero stress. That leaves the modes at the superlattice's own wavevectors as they were calculated.", "The zone's boundary is listed only where a wave doubles the cell. The softest mode there has 34% of its kinetic energy on Mo, 33% on Sr and 29% on O. Sr moves furthest.", "The forces are those of its calculated antiferromagnetic order at 0 K.", "Its d or f orbitals are ordered, and how its modes split depends on which of their states the search found.", "The dispersion's lines are in the reciprocal axes of the conventional cell, and run from Γ up to the wave that doubles the primitive cell. A point with * is interpolated, which is least sure for the lowest branches, and can make a real mode imaginary, or an imaginary one real. At ζ = 0 the longitudinal modes have their shift for that direction.", "The remaining notes are on the crystal's structure and ground state.", "The crystal's structure is within 0.1 Å of space group C2.", "The crystal's relaxation began in space group R32 with 20 atoms in the primitive cell, and didn't keep that symmetry.", "Against the structure on which the magnetic orders were first compared, the lowest one's relaxation shifts atoms by up to 0.11 Å.", "A U works against bonds between atoms of Mo or W, and favours moments in their place. In this crystal, atoms of Mo or W have moments, and their polyhedra share edges or faces. Not all such neighbours really bond. But if these do, their moments, their couplings and the gap may be false, and a form with shorter bonds may be more stable. An oxide may also seem much more stable than it is: of 36 with such moments, the U lowered the energy above the hull in 28, and by over 100 meV per atom in 11."]}, "run_times": {"this_property": ["r²SCAN+U single point, 541 runs (spin-polarised): from 33 s (40 atoms, 64 k-points) to 3.5 min (80 atoms, 32 k-points) on 16 vCPUs, summing to 13 h.", "PBEsol+U single point, 3 runs (40 atoms, spin-polarised): from 23 s (24 k-points) to 53 s (100 k-points) on 16 vCPUs (AMD EPYC), summing to 1.7 min.", "PBEsol+U search for the lowest filling of the orbitals (40 atoms, 8 k-points, spin-polarised, light settings): 9.0 min on 4 vCPUs (AMD EPYC).", "PBEsol+U relaxation (40 atoms, 24 k-points, spin-polarised, 9 steps): 77 s on 16 vCPUs (AMD EPYC).", "PBEsol+U single point with band energies, 3 runs (40 atoms, 100 k-points, spin-polarised): from 77 s (bands at 30 k-points) to 2.2 min (bands at 115 k-points) on 16 vCPUs (AMD EPYC), summing to 5.1 min.", "PBEsol+U DFPT permittivity and Born charges with their ground state (40 atoms, 48 k-points, further k-points of its own for the field's response, spin-polarised): 2.5 min on 16 vCPUs (AMD EPYC).", "phonopy, phonon spectrum and thermal properties from given force constants (20 atoms): 11 s on 4 vCPUs (AMD EPYC).", "phonopy, phonon spectrum and thermal properties from given force constants (20 atoms): 86 s on 1 vCPU (Intel Xeon).", "phonopy, phonon density of states from given force constants (20 atoms): 32 s on 1 vCPU (Intel Xeon).", "phonopy, phonon dispersion from given force constants (20 atoms): 1 s on 1 vCPU (Intel Xeon).", "Together these used 207 vCPU-hours."]}}